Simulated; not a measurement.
{"formula": "V3AuN", "space_group": "Imma", "property": "magnetic ground state among collinear orders", "method": {"name": "r²SCAN", "program": "dft", "known_error": "On metals of V to Ni other than oxides and halides in our tests, it told rightly whether a magnet has a net moment or is an antiferromagnet in 82 of 96, made strong magnets' net moments 14% too large on average, and gave moments to 13 of 22 that have no magnetic order. Its competing phases and elements may have used any of our builds. Put on one zero, their energies agreed within 0.13 meV per atom in nine of ten, but about one magnetic run in fifty ended in another state."}, "notes": ["The moments are spins alone, and a site's is that within a sphere whose radius is about 0.4 of its atom's shortest bond.", "A label such as V1 counts that element's sites, in the structure's order.", "The values with spin–orbit coupling rest on a further run, with no atom moved and the spins started along c. All the others leave it out.", "Plain r²SCAN's moments in the antiferromagnetic metals that we tested were about right where the measured ones are large, but 1 to 2 μB too high where those are about 2 μB or less. Plain r²SCAN also gives moments, small or large, to many metals that have no magnetic order."], "caution": "Some of these results are doubtful; see the notes after them.", "structure": {"cell": {"a": 4.021, "b": 3.989, "c": 15.728}, "sites": [["V", "4e", 0, 0.25, 0.0564], ["V", "4e", 0, 0.25, 0.5644], ["V", "4e", 0, 0.25, 0.807], ["Au", "4e", 0, 0.25, 0.3151], ["N", "4e", 0, 0.25, 0.9328]], "relaxed_in": "r²SCAN", "starting_structure": "a calculated one from the Alexandria database"}, "values": {"magnetic_order": "antiferromagnetic", "kind_of_order_is_decided_in_this_method": true, "net_moment_μB_per_formula_unit": 0.0, "site_moments_μB": {"V1": [0.24, -0.24], "V2": [1.09, -1.09], "V3": [1.35, -1.35]}, "with_spin_orbit": {"sizes_of_spin_moments_μB": {"V": {"from": 0.24, "to": 1.33}}}, "without_it_on_the_same_k_points": {"sizes_of_spin_moments_μB": {"V": {"from": 0.23, "to": 1.34}}}, "list_of_orders": [{"order": "the ground state's order (spins opposed in all of the V1–V1 pairs at 2.67 Å, all of the V3–V3 pairs at 2.74 Å, all of the V2–V2 pairs at 2.80 Å, all of the V2–V3 pairs at 2.85 Å, none at 3.90 Å, all of the V1–V3 pairs at 3.90 Å, none of the V1–V1 pairs at 3.98 Å and none of the V2–V2 pairs at 4.00 Å)", "energy_meV_per_magnetic_atom": -62}, {"order": "spins opposed in half of the V3–V3 pairs at 2.74 Å, all of the V2–V2 pairs at 2.80 Å, half of the V2–V3 pairs at 2.85 Å, all at 3.90 Å and all of the V2–V2 pairs at 4.00 Å (1.1 μB on only 2/3 of the V)", "energy_meV_per_magnetic_atom": -24}, {"order": "spins opposed in all of the V3–V3 pairs at 2.74 Å, none of the V2–V2 pairs at 2.80 Å, all of the V2–V3 pairs at 2.85 Å, none at 3.90 Å and none of the V2–V2 pairs at 4.00 Å (0.5 to 1.3 μB on only 2/3 of the V)", "energy_meV_per_magnetic_atom": -24}, {"order": "parallel spins on V3 with V1 and V2 opposed (0.3 to 1.3 μB on V)", "energy_meV_per_magnetic_atom": 0}, {"order": "spins opposed in half of the V1–V1 pairs at 2.67 Å, half of the V3–V3 pairs at 2.74 Å, half of the V2–V2 pairs at 2.80 Å, half of the V2–V3 pairs at 2.85 Å, all at 3.90 Å, all of the V1–V3 pairs at 3.90 Å, all of the V1–V1 pairs at 3.98 Å and all of the V2–V2 pairs at 4.00 Å (0.2 to 1.3 μB on V)", "energy_meV_per_magnetic_atom": 3.4}]}, "ground_state": {"method": "r²SCAN", "program": "dft", "energy_above_hull_meV_per_atom": 34}, "notes_on_the_results": {"notes": ["By their coarse meshes of k-points, the list's energies can be several meV off.", "The crystal lies 34 meV per atom above another structure of this formula, one from our own calculations in space group Pm-3m.", "Spins are opposed in all of the V3–V3 pairs at 2.69 Å and in all of the V2–V2 pairs at 2.84 Å. The spins form alternating (001) layers, 1.8 to 2.0 Å apart. The pairs that N bridges at over 140° are V–N–V at 3.92 Å (180°), all opposed; and V–N–V at 3.99 Å (170°) and 4.02 Å (178°), all parallel.", "This is the lowest state found from 47 collinear starts. The list's distances and energies, per magnetic atom, are from rougher runs with fewer k-points, on the structure relaxed from parallel spins. With the two compared states relaxed and with the full k-points, this state lies 68 meV per magnetic atom below the state whose large V spins are parallel. The list leaves out further states, from −17.5 up. The atoms that count as magnetic here are 2/3 of the V."]}}